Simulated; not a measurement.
{"material": "amorphous Y₀.₇Al₀.₃O₁.₂₉N₀.₁₄ on 4H-SiC", "family": "amorphous insulators on GaN and silicon carbide", "design": {"channel": "4H-SiC", "host": "Y", "guest": "Al", "share": 0.3, "nitrogen": 0.1}, "what": "one cell of amorphous Y₀.₇Al₀.₃O₁.₂₉N₀.₁₄", "formula": "Al13Y31N6O57", "method": "Quenched from the melt with the learned potential PET-MAD, which also gave the vibrations, and relaxed with its cell in r²SCAN (our DFT code). The gap with vibrations is from one snapshot, so its difference from the gap at rest is noisy. A gap is at Γ. It passes over one filled level for every 20 anions, and up to as many empty ones that are spread over fewer than ten atoms. The optical permittivity is from r²SCAN in VASP.", "check_against_measurements": {"summary": "Barriers for holes were compared with 18 photoemission values from three groups, mostly of simple oxides on GaN. A change of insulator within one group's values was 0.63 eV off, against 1.03 eV for predicting no change, but among the metal oxides alone it was hardly better than predicting no change. Barriers for electrons failed the same check (1.6 eV off, no better than no change), and oxynitrides, the interface's own dipole and the other properties are unchecked.", "properties": {"barrier for holes": {"bar": "missed, with an error in a change of 0.63 eV, where 0.5 was allowed and predicting no change gives 1.03", "least_change_taken_as_resolved": "0.65 eV"}}, "failed": {"barrier for electrons": "an error in a change of 1.63 eV, against a bar of 0.50 and 1.60 for predicting no change"}}, "known_limit": "Against 12 measured cases on GaN and SiC, ten of this method's conduction edges were within about 0.8 eV, as often high as low. MgO's was about 3 eV too low, and that of an oxide of Al and Ti 1.5 eV too high. So a change in the barrier for electrons between insulators was no better than predicting none.", "caveats": ["By our own rule, a cell is partly crystallised if its cations' strongest Bragg peak is over half a perfect crystal's. Glassy ones have 0.15 to 0.4 of it, and some lie between.", "The hybrid's gaps of these glasses can miss those of real films by about 2 eV either way. Silica's is 9.9 eV against a measured 8.9 (Afanas'ev and Stesmans, 2000), and MgO's barriers on GaN are 2.3 eV for holes and 0.1 for electrons, against a measured 1.2 and 2.8 (Supardan and colleagues, 2019)."], "quench_ps": 13.8, "partly_crystallised": false, "density_g_cm3": 4.467, "optical_permittivity_zz": 3.672, "gap_ev": {"r2scan": 3.146, "hse06": 3.979, "dielectric_dependent_pbe0": 4.878, "dielectric_dependent_pbe0_with_vibrations": 4.486}, "cations": {"Al": {"anions_around": 4.231, "median_bond_angstrom": 1.795}, "Y": {"anions_around": 6.226, "median_bond_angstrom": 2.309}}, "largest_force_left_ev_angstrom": 0.031, "structure_from_learned_potential": {"lattice_angstrom": [[11.509, 0.0, 0.0], [0.0, 11.509, 0.0], [0.0, 0.0, 11.509]], "sites_fractional": [["Y", 0.2176, 0.653, 0.7239], ["Y", 0.804, 0.5331, 0.9455], ["Al", 0.5027, 0.0877, 0.8621], ["Y", 0.6717, 0.2952, 0.4405], ["O", 0.7653, 0.1728, 0.6134], ["Y", 0.2884, 0.6765, 0.1041], ["Y", 0.0896, 0.5231, 0.9659], ["Y", 0.4219, 0.5058, 0.5113], ["O", 0.4772, 0.9976, 0.1834], ["O", 0.5891, 0.4274, 0.8345], ["O", 0.0978, 0.7866, 0.4697], ["Y", 0.8983, 0.3996, 0.1824], ["O", 0.9796, 0.1385, 0.3658], ["Y", 0.7065, 0.2948, 0.7561], ["N", 0.819, 0.9013, 0.4978], ["O", 0.85, 0.8888, 0.7897], ["O", 0.6634, 0.6409, 0.874], ["O", 0.2367, 0.6002, 0.5163], ["O", 0.7833, 0.5764, 0.516], ["Y", 0.4873, 0.0082, 0.3675], ["Y", 0.2828, 0.7505, 0.3744], ["Al", 0.9942, 0.6521, 0.2482], ["O", 0.201, 0.8395, 0.0309], ["N", 0.711, 0.1293, 0.3497], ["O", 0.3509, 0.9041, 0.4703], ["Y", 0.4377, 0.1722, 0.5998], ["Y", 0.1818, 0.4732, 0.2895], ["Y", 0.954, 0.1811, 0.5735], ["O", 0.8772, 0.7491, 0.2779], ["Al", 0.2251, 0.1184, 0.9864], ["Al", 0.4394, 0.2919, 0.2981], ["O", 0.4876, 0.7763, 0.976], ["O", 0.2177, 0.4918, 0.1036], ["O", 0.1815, 0.2591, 0.9449], ["O", 0.4751, 0.1959, 0.411], ["O", 0.5348, 0.6627, 0.5028], ["Al", 0.8829, 0.4789, 0.4476], ["O", 0.7323, 0.8342, 0.0674], ["O", 0.5672, 0.116, 0.9963], ["Y", 0.4808, 0.5785, 0.9103], ["Al", 0.4668, 0.3946, 0.7438], ["O", 0.2896, 0.3143, 0.3162], ["O", 0.0727, 0.3325, 0.2198], ["O", 0.1495, 0.4787, 0.7835], ["Al", 0.4376, 0.1044, 0.0857], ["Al", 0.8474, 0.8498, 0.1633], ["O", 0.587, 0.3855, 0.5997], ["Y", 0.3359, 0.3547, 0.0468], ["O", 0.3463, 0.8125, 0.7083], ["N", 0.0232, 0.252, 0.7395], ["Al", 0.0844, 0.632, 0.4908], ["O", 0.4498, 0.5569, 0.7072], ["O", 0.9632, 0.6454, 0.8896], ["O", 0.4492, 0.5244, 0.0969], ["O", 0.3616, 0.3494, 0.6317], ["Y", 0.1538, 0.179, 0.2674], ["Y", 0.6596, 0.5769, 0.6775], ["O", 0.9554, 0.3977, 0.9577], ["O", 0.0405, 0.0005, 0.5623], ["O", 0.285, 0.1555, 0.1249], ["N", 0.3595, 0.0561, 0.9317], ["Y", 0.2168, 0.2927, 0.7599], ["Y", 0.3343, 0.8605, 0.893], ["Y", 0.7199, 0.9867, 0.6506], ["O", 0.2854, 0.6527, 0.9083], ["Y", 0.976, 0.4492, 0.7093], ["Al", 0.8523, 0.1339, 0.2746], ["N", 0.0089, 0.5504, 0.3759], ["O", 0.4799, 0.2546, 0.1531], ["O", 0.0213, 0.6267, 0.6277], ["O", 0.6052, 0.6483, 0.2498], ["O", 0.736, 0.4221, 0.0797], ["Y", 0.2124, 0.945, 0.6204], ["O", 0.8491, 0.9749, 0.2552], ["Al", 0.111, 0.9325, 0.1112], ["Al", 0.7414, 0.9746, 0.3787], ["O", 0.9613, 0.5713, 0.1228], ["Y", 0.4953, 0.8246, 0.6035], ["N", 0.1162, 0.8302, 0.7502], ["Y", 0.0015, 0.8275, 0.9024], ["O", 0.148, 0.6845, 0.2427], ["O", 0.8007, 0.3966, 0.3468], ["O", 0.3824, 0.7819, 0.2239], ["O", 0.5544, 0.0055, 0.5544], ["Y", 0.9986, 0.9338, 0.3871], ["O", 0.276, 0.1166, 0.665], ["O", 0.3612, 0.5671, 0.3225], ["Y", 0.9722, 0.2143, 0.9249], ["O", 0.522, 0.207, 0.764], ["O", 0.6278, 0.8787, 0.3368], ["O", 0.371, 0.3901, 0.8701], ["O", 0.931, 0.3705, 0.5424], ["Y", 0.6858, 0.2434, 0.0666], ["O", 0.9798, 0.8573, 0.0936], ["O", 0.0894, 0.0498, 0.008], ["Al", 0.4971, 0.5416, 0.2447], ["O", 0.6614, 0.7779, 0.6795], ["O", 0.5669, 0.9647, 0.7955], ["Y", 0.6733, 0.8259, 0.8777], ["O", 0.8604, 0.208, 0.1431], ["O", 0.1338, 0.9801, 0.2528], ["O", 0.7816, 0.2117, 0.9041], ["Y", 0.9545, 0.8145, 0.6357], ["O", 0.7998, 0.4674, 0.7614], ["Y", 0.5541, 0.8179, 0.1567], ["Y", 0.7041, 0.7062, 0.4019], ["O", 0.5273, 0.4137, 0.3367]]}, "structure_after_r2scan": {"lattice_angstrom": [[11.515, 0.134, -0.001], [0.134, 11.343, 0.04], [-0.001, 0.04, 11.679]], "sites_fractional": [["Y", 0.2283, 0.6449, 0.7252], ["Y", 0.7979, 0.523, 0.9374], ["Al", 0.4988, 0.0969, 0.8644], ["Y", 0.6707, 0.2962, 0.4421], ["O", 0.7688, 0.1731, 0.6138], ["Y", 0.2822, 0.6777, 0.0979], ["Y", 0.0882, 0.4914, 0.9691], ["Y", 0.4228, 0.5032, 0.5115], ["O", 0.4778, 0.9987, 0.1856], ["O", 0.592, 0.4315, 0.8305], ["O", 0.105, 0.79, 0.4698], ["Y", 0.8928, 0.4001, 0.1808], ["O", 0.9772, 0.1376, 0.3671], ["Y", 0.7059, 0.2912, 0.7551], ["N", 0.8223, 0.8944, 0.4969], ["O", 0.8538, 0.8783, 0.7895], ["O", 0.6645, 0.6436, 0.8695], ["O", 0.2443, 0.6034, 0.5175], ["O", 0.7896, 0.5714, 0.5199], ["Y", 0.4933, 0.0126, 0.3679], ["Y", 0.282, 0.7533, 0.3653], ["Al", 0.996, 0.6521, 0.2479], ["O", 0.1891, 0.8399, 0.0227], ["N", 0.7072, 0.1256, 0.3577], ["O", 0.3544, 0.9035, 0.4632], ["Y", 0.4373, 0.1721, 0.601], ["Y", 0.1799, 0.4721, 0.2852], ["Y", 0.9583, 0.1814, 0.5783], ["O", 0.8749, 0.7476, 0.2699], ["Al", 0.2237, 0.1306, 0.9921], ["Al", 0.4366, 0.2935, 0.3027], ["O", 0.488, 0.7854, 0.971], ["O", 0.2209, 0.4917, 0.1029], ["O", 0.1798, 0.2759, 0.9508], ["O", 0.4748, 0.1999, 0.4169], ["O", 0.5449, 0.6531, 0.504], ["Al", 0.8921, 0.4764, 0.4484], ["O", 0.7273, 0.8381, 0.0675], ["O", 0.5583, 0.127, 0.9975], ["Y", 0.4832, 0.583, 0.9085], ["Al", 0.4662, 0.3933, 0.7461], ["O", 0.2857, 0.31, 0.3198], ["O", 0.0702, 0.3334, 0.2168], ["O", 0.1513, 0.4745, 0.7843], ["Al", 0.4359, 0.1074, 0.0896], ["Al", 0.844, 0.8538, 0.1595], ["O", 0.5853, 0.3849, 0.5998], ["Y", 0.3458, 0.3594, 0.0475], ["O", 0.3509, 0.8166, 0.7061], ["N", 0.0228, 0.2499, 0.7459], ["Al", 0.0918, 0.634, 0.4918], ["O", 0.4457, 0.5606, 0.7068], ["O", 0.9637, 0.621, 0.8857], ["O", 0.4503, 0.5282, 0.0963], ["O", 0.3587, 0.3526, 0.6357], ["Y", 0.1496, 0.1763, 0.2644], ["Y", 0.6588, 0.5776, 0.6745], ["O", 0.9429, 0.3842, 0.9764], ["O", 0.0397, 0.9978, 0.5641], ["O", 0.2869, 0.1617, 0.1263], ["N", 0.3539, 0.0641, 0.9296], ["Y", 0.218, 0.2884, 0.7637], ["Y", 0.3248, 0.8639, 0.8872], ["Y", 0.7175, 0.9812, 0.6483], ["O", 0.294, 0.6572, 0.9053], ["Y", 0.9789, 0.4548, 0.706], ["Al", 0.847, 0.1346, 0.2811], ["N", 0.0132, 0.5554, 0.3784], ["O", 0.4809, 0.2561, 0.1615], ["O", 0.0293, 0.6284, 0.6264], ["O", 0.6038, 0.6468, 0.2508], ["O", 0.7274, 0.4267, 0.0814], ["Y", 0.2147, 0.9402, 0.6161], ["O", 0.8471, 0.9743, 0.2573], ["Al", 0.1025, 0.9353, 0.1067], ["Al", 0.7428, 0.9681, 0.3799], ["O", 0.9726, 0.5668, 0.1261], ["Y", 0.4931, 0.8189, 0.5934], ["N", 0.1227, 0.8278, 0.7545], ["Y", 0.0035, 0.8053, 0.9016], ["O", 0.1465, 0.6894, 0.2401], ["O", 0.8065, 0.3943, 0.3523], ["O", 0.3793, 0.7788, 0.2141], ["O", 0.553, 0.0037, 0.5549], ["Y", 0.9981, 0.9341, 0.3879], ["O", 0.2746, 0.1149, 0.657], ["O", 0.3591, 0.5666, 0.3209], ["Y", 0.9656, 0.206, 0.9244], ["O", 0.5144, 0.218, 0.7654], ["O", 0.6293, 0.8742, 0.3377], ["O", 0.3747, 0.3951, 0.8731], ["O", 0.954, 0.3714, 0.5408], ["Y", 0.6826, 0.2457, 0.0686], ["O", 0.9698, 0.8675, 0.0811], ["O", 0.0895, 0.0661, 0.0197], ["Al", 0.4948, 0.5431, 0.2439], ["O", 0.6547, 0.7832, 0.681], ["O", 0.5797, 0.9833, 0.7986], ["Y", 0.6709, 0.8313, 0.8797], ["O", 0.8514, 0.2079, 0.1508], ["O", 0.1293, 0.9743, 0.2485], ["O", 0.7762, 0.2105, 0.907], ["Y", 0.9606, 0.8177, 0.6362], ["O", 0.8012, 0.4602, 0.7568], ["Y", 0.5517, 0.817, 0.1546], ["Y", 0.7087, 0.6978, 0.3973], ["O", 0.526, 0.4144, 0.3378]]}, "run_times": ["r²SCAN and HSE06 on the channel's crystal in our DFT code (8 atoms): 8 s on 16 vCPUs (Intel Xeon).", "melt, quench and vibrations of the glass with PET-MAD, 6 runs (107 atoms): 1,390 to 1,645 s each on 4 vCPUs (AMD EPYC).", "r²SCAN relaxation of the glass in our DFT code, 6 runs (107 atoms): 167 to 929 s each on 16 vCPUs (Intel Xeon).", "levels of the glass in our DFT code, once with HSE06 and twice with dielectric-dependent PBE0, 6 runs (107 atoms): 273 to 462 s each on 16 vCPUs (Intel Xeon).", "melt and quench of the insulator on the channel with PET-MAD, 10 runs (279 atoms): 945 to 4,989 s each on 16 vCPUs (AMD EPYC).", "r²SCAN relaxation of the stack in our DFT code, 10 runs (375 atoms): 290 to 683 s each on 16 vCPUs (Intel Xeon)."]}